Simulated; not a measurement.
{"formula": "C22H18Cl2N2Pd", "space_group": "P-1", "property": "electric field gradients and quadrupole couplings", "method": {"name": "r²SCAN+rVV10", "program": "dft", "known_error": "In our tests on 74 crystals, 83 quadrupole couplings of various elements lay typically 10% from the measured ones, and within 25% four times in five, though small ones can be far off."}, "notes": ["The gradients are for atoms at rest. Vzz is the tensor's principal value of largest size. A coupling is the size of eQVzz/h, for the isotope's tabulated quadrupole moment Q (Stone, IAEA, INDC(NDS)-0833, 2021). A site's number counts its element's sites in the structure's order.", "Our tests had no ²H, and no ¹⁴N in a molecule. Where water or a CH₃, NH₃ or NH₄ group turns, a measured coupling is an average, and can be far smaller.", "The remaining notes are on the crystal's structure and ground state.", "In a crystal of molecules, the gap in r²SCAN+rVV10 was typically 35 to 45% narrower than by G₀W₀ in our tests."], "caution": "Some of these results are doubtful; see the notes after them.", "values": {"sites": {"N": {"Vzz_1e21_V_per_m2": -3.97, "asymmetry": 0.22, "isotope": "14N", "quadrupole_coupling_size_MHz": 1.96, "highest_NQR_line_MHz": 1.58}, "H1": {"Vzz_1e21_V_per_m2": 2.79, "asymmetry": 0.09, "isotope": "2H", "quadrupole_coupling_size_MHz": 0.193, "highest_NQR_line_MHz": 0.149}, "H2": {"Vzz_1e21_V_per_m2": 2.87, "asymmetry": 0.07, "isotope": "2H", "quadrupole_coupling_size_MHz": 0.198, "highest_NQR_line_MHz": 0.152}, "H3": {"Vzz_1e21_V_per_m2": 2.97, "asymmetry": 0.07, "isotope": "2H", "quadrupole_coupling_size_MHz": 0.205, "highest_NQR_line_MHz": 0.158}, "H4": {"Vzz_1e21_V_per_m2": 2.85, "asymmetry": 0.06, "isotope": "2H", "quadrupole_coupling_size_MHz": 0.197, "highest_NQR_line_MHz": 0.151}, "H5": {"Vzz_1e21_V_per_m2": 2.76, "asymmetry": 0.06, "isotope": "2H", "quadrupole_coupling_size_MHz": 0.19, "highest_NQR_line_MHz": 0.146}, "H6": {"Vzz_1e21_V_per_m2": 2.84, "asymmetry": 0.07, "isotope": "2H", "quadrupole_coupling_size_MHz": 0.196, "highest_NQR_line_MHz": 0.151}, "H7": {"Vzz_1e21_V_per_m2": 2.91, "asymmetry": 0.06, "isotope": "2H", "quadrupole_coupling_size_MHz": 0.201, "highest_NQR_line_MHz": 0.154}, "H8": {"Vzz_1e21_V_per_m2": 2.8, "asymmetry": 0.04, "isotope": "2H", "quadrupole_coupling_size_MHz": 0.193, "highest_NQR_line_MHz": 0.147}, "H9": {"Vzz_1e21_V_per_m2": 2.86, "asymmetry": 0.06, "isotope": "2H", "quadrupole_coupling_size_MHz": 0.198, "highest_NQR_line_MHz": 0.151}, "Pd": {"Vzz_1e21_V_per_m2": null}, "C1": {"Vzz_1e21_V_per_m2": -2.84, "asymmetry": 0.9}, "C2": {"Vzz_1e21_V_per_m2": 2.78, "asymmetry": 0.24}, "C3": {"Vzz_1e21_V_per_m2": 2.83, "asymmetry": 0.21}, "C4": {"Vzz_1e21_V_per_m2": 2.95, "asymmetry": 0.08}, "C5": {"Vzz_1e21_V_per_m2": -2.62, "asymmetry": 0.95}, "C6": {"Vzz_1e21_V_per_m2": 2.15, "asymmetry": 0.7}, "C7": {"Vzz_1e21_V_per_m2": 3.27, "asymmetry": 0.02}, "C8": {"Vzz_1e21_V_per_m2": 4.19, "asymmetry": 0.06}, "C9": {"Vzz_1e21_V_per_m2": 3.04, "asymmetry": 0.13}, "C10": {"Vzz_1e21_V_per_m2": 2.9, "asymmetry": 0.17}, "C11": {"Vzz_1e21_V_per_m2": 2.78, "asymmetry": 0.23}, "Cl": {"Vzz_1e21_V_per_m2": 18.8, "asymmetry": 0.11, "Vzz_axis": "towards a neighbouring Pd", "isotope": "35Cl", "quadrupole_coupling_size_MHz": 37.2, "highest_NQR_line_MHz": 18.7}}}, "structure": {"cell": {"a": 6.888, "b": 7.898, "c": 9.614, "alpha": 77.65, "beta": 88.48, "gamma": 68.79}, "sites": [["N", "2i", 0.1531, 0.7226, 0.0226], ["H", "2i", 0.0651, 0.7571, 0.8127], ["H", "2i", 0.1699, 0.4808, 0.4147], ["H", "2i", 0.1706, 0.6167, 0.6218], ["H", "2i", 0.2145, 0.4136, 0.8169], ["H", "2i", 0.2608, 0.8989, 0.5972], ["H", "2i", 0.3671, 0.8974, 0.1557], ["H", "2i", 0.3714, 0.0314, 0.3644], ["H", "2i", 0.3959, 0.196, 0.0411], ["H", "2i", 0.4215, 0.3249, 0.2518], ["Pd", "1a", 0, 0, 0], ["C", "2i", 0.144, 0.6543, 0.9074], ["C", "2i", 0.2136, 0.6018, 0.4034], ["C", "2i", 0.2134, 0.6792, 0.52], ["C", "2i", 0.2273, 0.4663, 0.91], ["C", "2i", 0.2497, 0.6064, 0.1458], ["C", "2i", 0.2618, 0.6837, 0.2701], ["C", "2i", 0.2658, 0.8361, 0.5065], ["C", "2i", 0.3262, 0.3442, 0.0358], ["C", "2i", 0.32, 0.8383, 0.2573], ["C", "2i", 0.3233, 0.9129, 0.3752], ["C", "2i", 0.3382, 0.4151, 0.1536], ["Cl", "2i", 0.2343, 0.0513, 0.8333]], "relaxed_in": "r²SCAN+rVV10", "starting_structure": "a measured one from the Crystallography Open Database"}, "ground_state": {"method": "r²SCAN+rVV10", "program": "dft", "energy_above_hull_meV_per_atom": 206, "magnetic_order": "none"}, "notes_on_the_results": {"notes": ["In 10²¹ V/m², Vzz comes out as −12.8 (asymmetry 0.03) at Pd. That isn't given as a value, since it's what is left of large parts that cancel, on which our codes have disagreed.", "By Löwdin's projections, Cl's p orbital along the axis of Vzz holds 1.65 electrons, and the two across it 1.96 each on average. These counts move charge from anions to cations, so they compare only between sites with like neighbours, and to about 0.03 electron. In our tests such counts followed large changes of a gradient, but not always those of about 10%.", "Where the asymmetry is near 1, Vzz's sign and axis say little."]}, "run_times": {"this_property": ["r²SCAN+rVV10 single point with electric field gradients (45 atoms, 96 k-points): 25 s on 16 vCPUs (AMD EPYC).", "r²SCAN+rVV10 single point (45 atoms, 96 k-points): 28 s on 16 vCPUs (AMD EPYC).", "Together these used 14 vCPU-minutes."]}}